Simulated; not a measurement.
{"formula": "PbSe", "space_group": "Fm-3m", "property": "a dopant's or impurity's charge states, levels and formation energy", "of": {"defect": "interstitial K"}, "series": ["Guests between the atoms in PbSe (Fm-3m)", "K between the atoms in different crystals"], "results": {"r²SCAN+rVV10": {"method": {"name": "r²SCAN+rVV10 supercell at one k-point, searched from several starting structures in PBEsol, corrected for its size, and set against HSE06's band edges, with the energies of the states that are stable or nearly so from a larger supercell of 128 atoms at four k-points", "program": "VASP 6.6.1 for the supercells and the alignment of the band edges, and our DFT code for the host's permittivities, gap in HSE06 and competing phases, with our own scripts for the search, the relaxations and the size correction", "known_error": "As it's run here, against 10 measured levels of interstitials (all in Si or Ge), this method was 0.08 eV off on average, or 7% of the gap (18% at worst), where guessing mid-gap is 27% off. Any that it didn't find in the gap (2) count as at its edge. That passed our mark. For impurities of all sorts it missed our pass mark in Ge, since it lacked over a fifth of the levels and it often mistook the change from one guest to another: 29 levels were 24% of the gap off on average, and mostly too high. The tests of the method as it's run here weren't blind: the calculation, and our rules for which values count, were refined after results on those cases had been seen, though nothing was fitted to them. Formation energies were checked only for 8 interstitial 3d metals in Si, and were 0.43 eV (16%) from measured ones on average, and mostly too low.", "formation_energies": "They are VASP's, all lowered by 0.05 eV, which is our DFT code's difference from it on single points at a charge of +1, each with its own elements. That is because VASP's PAW files here are lighter."}, "values": {"host_band_gap_in_HSE06_eV": 0.72, "stable_charges": [1, 0], "transition_levels": [{"charges": "+1/0", "rests_on": "a hydrogen-like model with r²SCAN's band mass", "above_valence_band_eV": 0.72, "below_conduction_band_eV": 0.0, "kind": "shallow donor"}], "formation_energy_with_fermi_level_at_valence_band_top_eV": {"+1": 1.58, "0": 2.3}, "formation_energy_with_fermi_level_in_mid_gap_eV": 1.94, "growth_for_these_energies": {"favours_the_defect": "most", "chemical_potentials_from_elements_at_0_K_eV": {"K": -1.45}, "in_equilibrium_with": ["elemental Pb", "solid K₂Pb₂Se₃ from our own calculations"]}}, "bader_charges": {"method": "Bader's partition of r²SCAN+rVV10's density in our DFT code, on VASP's structures and spins, in units of e. They are usually much smaller than formal charges.", "by_the_cell's_charge": {"+1": {"guest": 0.76, "nearest_neighbours": [{"element": "Pb", "count": 1, "mean_charge": 0.75, "in_the_perfect_crystal": 0.96}, {"element": "Se", "count": 6, "mean_charge": -0.95, "in_the_perfect_crystal": -0.96}]}}}, "second_code": {"method": "Our DFT code repeated the stable states in r²SCAN+rVV10 as single points on VASP's structures and spins, with its own PAW files and its own energies of the elements. It then searched each for a lower electronic state, with the spin free and the atoms held. The structures, the band edges, any change in a larger supercell and any hydrogen-like estimate are taken from the first calculation, so those aren't checked.", "formation_energy_from_the_elements_in_mid_gap": {"VASP_eV": 0.55, "dft_eV": 0.5, "difference_as_percent": -9.3}, "search_by_charge": {"+1": "It found no state more than 0.05 eV lower."}}}, "HSE06": {"method": {"name": "HSE06 supercell at one k-point, with the atoms relaxed from where r²SCAN+rVV10 left them after a search in PBEsol, and corrected for its size, with r²SCAN+rVV10's changes of energy in a larger supercell of 128 atoms at four k-points", "program": "Our DFT code, after the semilocal runs in VASP 6.6.1, with our own scripts for the search, the relaxations and the size correction", "known_error": "As it's run here, against 9 measured levels of interstitials (all in Si or Ge), this method was 0.13 eV off on average, or 12% of the gap (28% at worst), where guessing mid-gap is 26% off. Any that it didn't find in the gap (2) count as at its edge. That missed our pass mark, since it lacked over a fifth of the levels. It gave no value for 1 more. For impurities of all sorts it missed our pass mark in Ge, since it lacked over a fifth of the levels and it often mistook the change from one guest to another: 30 levels were 24% of the gap off on average, and mostly too high. The tests of the method as it's run here weren't blind: the calculation, and our rules for which values count, were refined after results on those cases had been seen, though nothing was fitted to them."}, "values": {"host_band_gap_eV": 0.72, "stable_charges": [1, 0], "transition_levels": [{"charges": "+1/0", "rests_on": "a hydrogen-like model with r²SCAN's band mass", "above_valence_band_eV": 0.72, "below_conduction_band_eV": 0.0, "kind": "shallow donor"}]}}, "DD-RSH-CAM": {"method": {"name": "DD-RSH-CAM supercell at one k-point, with the atoms relaxed from where r²SCAN+rVV10 left them after a search in PBEsol, and corrected for its size, with r²SCAN+rVV10's changes of energy in a larger supercell of 128 atoms at four k-points", "program": "Our DFT code, after the semilocal runs in VASP 6.6.1, with our own scripts for the search, the relaxations and the size correction", "known_error": "As it's run here, against 9 measured levels of interstitials (all in Si or Ge), this method was 0.23 eV off on average, or 20% of the gap (54% at worst), and mostly too high, where guessing mid-gap is 26% off. Any that it didn't find in the gap (2) count as at its edge. That missed our pass mark, since it lacked over a fifth of the levels. It gave no value for 1 more. For impurities of all sorts it missed our pass mark in Ge, since it lacked over a fifth of the levels and it often mistook the change from one guest to another: 30 levels were 23% of the gap off on average, and mostly too high. The tests of the method as it's run here weren't blind: the calculation, and our rules for which values count, were refined after results on those cases had been seen, though nothing was fitted to them."}, "values": {"host_band_gap_eV": 0.54, "stable_charges": [1, 0], "transition_levels": [{"charges": "+1/0", "rests_on": "a hydrogen-like model with r²SCAN's band mass", "above_valence_band_eV": 0.54, "below_conduction_band_eV": 0.0, "kind": "shallow donor"}]}}}, "agreement": "The functionals r²SCAN+rVV10, HSE06 and DD-RSH-CAM agree that this defect can turn positive (a donor level), and that it is stable at a charge of +1 and 0. A level counts here however deep it is, and needn't dope the crystal. The one level that can be compared is (+1/0): r²SCAN+rVV10, HSE06 and DD-RSH-CAM make it shallow by the same hydrogen-like model, and differ by under 1% of the gap. These results aren't independent: the hybrids start from r²SCAN+rVV10's structures and spins, or from each other's, and try no other charge, and r²SCAN+rVV10 takes HSE06's band edges.", "formation_energy_from_the_elements_in_mid_gap": {"about": "The guest comes from its element at 0 K, and any atom that it replaces returns to its own, so no compound limits their chemical potentials. The Fermi level is in the middle of HSE06's gap, and each method has its own lowest charge there. The elements have r²SCAN's structures and magnetic orders in each method, but for weak moments and moves worth under 0.05 eV, and any change that r²SCAN found in a larger supercell is added in each. Unless it's noted otherwise, the r²SCAN and rev-vdW-DF2 values are VASP's, shifted by our DFT code's difference from it on single points in r²SCAN. The HSE06 value comes from the same code and supercells as its levels, with no dispersion forces. The rev-vdW-DF2 value comes from single points in VASP on r²SCAN's structures and spins, at each charge within 0.5 eV of the lowest in r²SCAN. HSE06's and rev-vdW-DF2's formation energies haven't been checked against measurements.", "r²SCAN+rVV10": {"program": "VASP, shifted towards our DFT code", "charge": 1, "energy_eV": 0.5}, "HSE06": {"program": "our DFT code", "charge": 1, "energy_eV": 0.78, "by_charge_with_fermi_level_at_valence_band_top_eV": {"+1": 0.42}}, "rev-vdW-DF2": {"program": "VASP, shifted towards our DFT code", "charge": 1, "energy_eV": 0.79}, "agreement": {"on_the_sign": "they agree", "spread_eV": 0.29, "spread_as_percent_of_the_mean_size": 42}}, "explaining_quantities": {"about": "These are for the first supercell, and the charges that came out stable, except those whose energy is only an estimate. Each functional relaxes from the last one's structure, and stops once it's predicted to gain under 8 meV more (16 in r²SCAN, after its first step), so distances may be a few hundredths of an Å off its own minimum, or still the last one's. One k-point can split bonds that should be equal, by as much as 6% for a soft centre in a narrow gap, and so a splitting of that size doesn't show a real distortion. A guest's move off its site may be false too. Orbitals are Kohn–Sham ones at the supercell's one k-point, which misses the band edges, and count from that functional's own valence-band top with no correction for the cell's charge, so they aren't transition levels. The nearest atoms needn't all be bonded.", "host_band_edges_on_r²SCAN+rVV10's_structure_with_the_mean_potentials_aligned": {"r²SCAN+rVV10": {"valence_band_top_eV": 0.0, "conduction_band_bottom_eV": 0.57}, "HSE06": {"valence_band_top_eV": -0.12, "conduction_band_bottom_eV": 0.6}}, "host_static_permittivity_in_r²SCAN_principal_values": [215.4, 215.4, 215.4], "r²SCAN+rVV10": {"moments_and_shares": "within VASP's atomic spheres", "by_charge": {"+1": {"nearest_atoms_Å": {"Se": [3.07, 3.07, 3.08, 3.29, 3.3, 3.33], "Pb": [3.19]}, "largest_move_of_a_host_atom_Å": 2.83, "the_cell's_moment_μB": 0, "highest_filled_orbital": {"eV": -0.29, "percent_on_the_guest": 0}, "lowest_empty_orbital": {"eV": 0.92, "percent_on_the_guest": 0}}}}, "HSE06": {"moments_and_shares": "Hirshfeld's and Voronoi's, in our DFT code", "by_charge": {"+1": {"nearest_atoms_Å": {"Se": [3.06, 3.07, 3.08, 3.31, 3.31, 3.35], "Pb": [3.22]}, "largest_move_of_a_host_atom_Å": 2.84, "the_cell's_moment_μB": 0, "highest_filled_orbital": {"eV": -0.35, "percent_on_the_guest": 0}, "lowest_empty_orbital": {"eV": 1.12, "percent_on_the_guest": 0}}}}, "DD-RSH-CAM": {"moments_and_shares": "Hirshfeld's and Voronoi's, in our DFT code", "by_charge": {"+1": {"nearest_atoms_Å": {"Se": [3.05, 3.07, 3.07, 3.31, 3.31, 3.35], "Pb": [3.22]}, "largest_move_of_a_host_atom_Å": 2.85, "the_cell's_moment_μB": 0, "highest_filled_orbital": {"eV": -0.38, "percent_on_the_guest": 0}, "lowest_empty_orbital": {"eV": 0.95, "percent_on_the_guest": 0}}}}}, "structure": {"host": {"relaxed_in": "r²SCAN+rVV10", "relaxed_by": "our DFT code", "cell": {"a": 6.141}, "sites": [["Pb", "4a", 0, 0, 0], ["Se", "4b", 0.5, 0.5, 0.5]], "starting_structure": "a measured one from the Crystallography Open Database"}, "defect_in_r²SCAN+rVV10": {"supercell_vectors_Å": [[9.211, 0.0, -9.211], [0.0, 9.211, -9.211], [9.211, 9.211, 0.0]], "the_16_nearest_atoms_from_the_guest_by_charge_Å": {"+1": [["Se", -3.05, -0.22, -0.19], ["Se", 0.17, -0.24, 3.05], ["Se", 0.17, 3.07, -0.2], ["Pb", 1.74, -1.98, -1.79], ["Se", 0.11, -0.05, -3.29], ["Se", 3.3, -0.07, -0.14], ["Se", -0.03, -3.33, 0.01], ["Pb", 0.17, 2.78, 2.82], ["Pb", -2.83, 2.79, -0.2], ["Pb", -2.85, -0.24, 2.82], ["Pb", 3.23, -0.21, 2.86], ["Pb", 3.22, 2.87, -0.2], ["Pb", 0.18, 2.88, -3.23], ["Pb", -2.88, -0.21, -3.26], ["Pb", 0.14, -3.3, 2.9], ["Pb", -2.92, -3.29, -0.17]]}}}, "notes": {"on all the methods": ["Charges from +1 to −1 were calculated, in a supercell of 54 atoms whose images lie 13.0 Å apart. There, at one mean-value k-point, away from Γ, VASP relaxed 29 defect structures with PBEsol, and then, with r²SCAN+rVV10, the best at each charge that the defect held. A relaxation stops, often at its first step in the second functional, once it is predicted to gain under 4 meV more in the first or 8 meV in the second (16 after its first step), and that gain is counted. One that runs out of steps may have up to 50 meV left. The size correction (after Kumagai and Oba) uses a static permittivity of over 200. Of the structures in PBEsol, 24 began from random places, at a charge of +1. An earlier best structure at each such charge was also relaxed further in PBEsol, towards a tolerance of 0.2 meV. Where PBEsol left other forms near the best there, the lowest few were relaxed in r²SCAN+rVV10 too. That stage, with its finds carried to nearby charges, lowered the first supercell's own state by 0.25 eV at +1.", "Only its likeliest places and some random ones were calculated, so a lower one may have been missed.", "A guest that takes a host atom's site, and leaves that atom between the others, can count as this defect too, but the search often misses such forms. The values aren't compared with those of the two as separate defects, which may cost less.", "At a charge of +1 it has in effect taken one Pb's site in the first supercell, so the atom without a site is the host's.", "Only the nearest neighbours are listed, so longer bonds may be left out.", "Every value leaves out spin–orbit coupling, which in r²SCAN+rVV10 narrows the host's gap by 0.54 eV (95%).", "The host was relaxed with its symmetry kept. On a coarser k-mesh that both codes took, VASP's gap with the supercell's PAW files differs from our DFT code's in HSE06 by +0.020 eV (+2.7%), and in DD-RSH-CAM by +0.061 eV (+11.4%). The conduction-band bottom is set by our DFT code's gap, so depths below it from VASP's cells would change by as much against VASP's own.", "DD-RSH-CAM's share of exact exchange comes from the electronic permittivity in r²SCAN, and wasn't made self-consistent. Fitted to the screening in the random-phase approximation on r²SCAN's bands, its inverse range is 1.19 Å⁻¹.", "Spin–orbit coupling closes the host's gap in r²SCAN, or nearly does, and may invert its bands, so that gap's change may understate how far the edges move.", "The search can still miss a lower structure. In 91 settled defects of a random sample, twelve further random starting structures at each charge that they held lowered the least energy at some Fermi level by over 0.1 eV in 11, in r²SCAN's first supercell. The median of those falls was 0.4 eV (17% of the gap), and the largest 1.9 eV. Counting unstable charges too, 27 of 424 states fell by over 0.1 eV. This record's search had one more round than was tested there, and how often that still misses a structure wasn't measured.", "At a charge of +1, the search's last stage replaced its earlier state, for a gain of under 0.5 eV. That earlier state could still be the lower in a larger supercell or a hybrid.", "To scale any error here, 0.1 eV is 14% of this crystal's gap in HSE06. The tests and other runs of ours that the methods' notes cite mostly used earlier builds of the programs."], "on r²SCAN+rVV10": ["Aligned by the mean electrostatic potential, HSE06's valence-band top lies 0.12 eV below r²SCAN+rVV10's, and its conduction-band bottom 0.03 eV above r²SCAN+rVV10's, whose gap is 0.57 eV with the supercell's settings. Unless it is said below, a deep level stays put while those edges move, so its depth changes by that edge's shift.", "With r²SCAN+rVV10, VASP also relaxed the states that are stable or nearly so in a larger supercell, of 128 atoms whose images lie 17.4 Å apart, and corrected them likewise. That changed their energies by +0.20 eV at +1. In that cell they and the perfect crystal were last relaxed with four k-points in place of one, which by itself changed their energies by up to 0.01 eV. The results include those changes, while the structures are the first cell's. Any other charge takes the change of the nearest one that was repeated. Counting from the valence-band top, the first cell alone gave (+1/0) shallow, under 0.01 eV from the conduction-band bottom by a hydrogen-like model. A still larger cell might move the formation energy by up to as much again, either way.", "The level (+1/0) is shallow: no deeper state of its electron was found by a search that began in PBEsol, and a hydrogen-like model with a calculated band mass of 0.17 free-electron masses binds it by under 0.01 eV.", "At a charge of +1, it has 6 Se at 3.07 to 3.33 Å and 1 Pb at 3.19 Å, and one Pb atom has moved 2.8 Å away from it.", "From its element at 0 K, whatever else that would form, it costs 1.45 eV less.", "The chemical potentials rest on energies at 0 K in r²SCAN+rVV10, by our DFT code, of the elements, the host and any competing phases, each relaxed within its symmetry and searched for lower magnetic states in small cells. Those phases were picked from lists of known and predicted crystals by earlier calculations and learned potentials' estimates, so one may have been missed. Unmeasured cells that seem to be only the host with a little of the guest weren't counted.", "The potentials depend on a compound of which our lists have no measured structure. If it isn't really so stable, the defect would usually cost less."], "on HSE06": ["Our DFT code then relaxed the perfect cell and two of the defect's structures in HSE06, on the same lattice but without dispersion forces. The perfect cell's atoms hardly moved. The valence-band top is the perfect cell's highest level, moved by HSE06's step from its k-point to the true top, and the gap of 0.7 eV is HSE06's by our DFT code.", "At each structure's end our DFT code searched for a lower electronic state, with the net spin free. The atoms were held in that search, so it can miss a state that is lower only once they have moved. For the states that count it found none more than 0.03 eV lower.", "With r²SCAN+rVV10, VASP also relaxed the states that are stable or nearly so in a larger supercell, of 128 atoms whose images lie 17.4 Å apart, and corrected them likewise. That changed their energies by +0.20 eV at +1. In that cell they and the perfect crystal were last relaxed with four k-points in place of one, which by itself changed their energies by up to 0.01 eV. HSE06 wasn't run in that cell, and its energies at those charges are given the same changes. Any other charge takes the change of the nearest one that was repeated.", "As the Fermi level rises through the gap, the defect's charge goes from +1 to 0. (+1/0) is shallow: no deeper state of its electron was found, and a hydrogen-like model with a calculated band mass of 0.17 free-electron masses binds it by under 0.01 eV. No negative state was found to be stable in the gap.", "Counting from the valence-band top, the study from r²SCAN+rVV10's energies, in the same gap, has (+1/0) shallow, under 0.01 eV from the conduction-band bottom by a hydrogen-like model.", "At a charge of +1, it has 6 Se at 3.06 to 3.35 Å and 1 Pb at 3.22 Å, and one Pb atom has moved 2.8 Å away from it.", "In HSE06 some of the charge is in a band at a charge of 0, so that state is left out.", "The defect's own relaxation in HSE06 gained 0.01 eV at +1.", "These further numbers aren't settled. A state at a charge of 0 isn't counted, since some of the charge is in a band. If it is counted, then by HSE06's own states, at +1 and 0, (+1/0) lies 0.55 eV inside the conduction band. The energy of so spread an electron depends on the cell. At its one k-point, the perfect crystal's lowest empty level lies 0.36 eV above the conduction-band bottom, and the electron gains up to 0.08 eV by exchange with itself.", "A shallow level's depth isn't the hybrid's own, since the model takes the mass and permittivity that the study in r²SCAN used."], "on DD-RSH-CAM": ["Our DFT code then relaxed the perfect cell and two of the defect's structures in DD-RSH-CAM, on the same lattice but without dispersion forces. The perfect cell's atoms hardly moved. The valence-band top is the perfect cell's highest level, moved by DD-RSH-CAM's step from its k-point to the true top, and the gap of 0.5 eV is DD-RSH-CAM's by our DFT code. DD-RSH-CAM's share of exact exchange falls from 100% at short range to 6% at long range, which is the inverse of the crystal's electronic permittivity, and is half way between at 0.4 Å.", "At each structure's end our DFT code searched for a lower electronic state, with the net spin free. The atoms were held in that search, so it can miss a state that is lower only once they have moved. For the states that count it found none more than 0.03 eV lower.", "With r²SCAN+rVV10, VASP also relaxed the states that are stable or nearly so in a larger supercell, of 128 atoms whose images lie 17.4 Å apart, and corrected them likewise. That changed their energies by +0.20 eV at +1. In that cell they and the perfect crystal were last relaxed with four k-points in place of one, which by itself changed their energies by up to 0.01 eV. DD-RSH-CAM wasn't run in that cell, and its energies at those charges are given the same changes. Any other charge takes the change of the nearest one that was repeated.", "As the Fermi level rises through the gap, the defect's charge goes from +1 to 0. (+1/0) is shallow: no deeper state of its electron was found, and a hydrogen-like model with a calculated band mass of 0.17 free-electron masses binds it by under 0.01 eV. No negative state was found to be stable in the gap.", "Counting from the valence-band top, the study from r²SCAN+rVV10's energies, in HSE06's gap of 0.7 eV, has (+1/0) shallow, under 0.01 eV from the conduction-band bottom by a hydrogen-like model.", "At a charge of +1, it has 6 Se at 3.05 to 3.35 Å and 1 Pb at 3.22 Å, and one Pb atom has moved 2.8 Å away from it.", "In DD-RSH-CAM some of the charge is in a band at a charge of 0, so that state is left out.", "The defect's own relaxation in DD-RSH-CAM gained 0.01 eV at +1.", "These further numbers aren't settled. A state at a charge of 0 isn't counted, since some of the charge is in a band. If it is counted, then by DD-RSH-CAM's own states, at +1 and 0, (+1/0) lies 0.56 eV inside the conduction band. The energy of so spread an electron depends on the cell. At its one k-point, the perfect crystal's lowest empty level lies 0.36 eV above the conduction-band bottom, and the electron gains up to 0.10 eV by exchange with itself.", "A shallow level's depth isn't the hybrid's own, since the model takes the mass and permittivity that the study in r²SCAN used."]}, "run_times": ["HSE06 single point, with a search for lower states, in our DFT code (54 atoms): 208 s on 8 vCPUs (AMD EPYC).", "HSE06 relaxation, with a search for lower states, in our DFT code, 3 runs (54 to 55 atoms): 107 to 781 s each on 8 vCPUs (AMD EPYC, Intel Xeon).", "HSE06 band edges of the host in our DFT code (2 atoms): 6 s on 16 vCPUs (AMD EPYC).", "DD-RSH-CAM single point, with a search for lower states, in our DFT code (54 atoms): 393 s on 8 vCPUs (AMD EPYC).", "DD-RSH-CAM relaxation, with a search for lower states, in our DFT code, 3 runs (54 to 55 atoms): 129 to 992 s each on 8 vCPUs (AMD EPYC, Intel Xeon).", "DD-RSH-CAM band edges of the host in our DFT code (2 atoms): 6 s on 16 vCPUs (AMD EPYC).", "HSE06 single point of a reference in our DFT code (1 atoms): 9 s on 8 vCPUs (AMD EPYC).", "r²SCAN+rVV10 single point, with a search for lower states, in our DFT code, 2 runs (54 to 55 atoms): 60 to 77 s each on 8 vCPUs (AMD EPYC).", "r²SCAN+rVV10 single point of a reference in our DFT code (1 atoms): 5 s on 8 vCPUs (AMD EPYC)."]}